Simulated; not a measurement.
{"material": "amorphous SiO₂/largely crystalline HfO₂ with an oxide layer of 50% Ca and 50% Ta", "family": "dipole layers between amorphous silica and largely crystalline hafnia", "design": {"dopant": "Ta", "codopant": "Ca", "share": 50}, "added_cations_1e14_per_cm2": {"Ca": 3.63, "Ta": 3.63}, "method": "Learned potentials made this structure. NEP89 quenched the two films, and PET-MAD relaxed them, and then, with every mass set to 25 u, melted the middle of the stack at 5000 K, held it at 3200 K for 4.5 ps, cooled it to 1400 K in 9 ps and then to 100 K, and relaxed it. r²SCAN at 500 eV (PAW, Γ point, dipole correction) then relaxed it for up to 12 steps, towards 0.12 eV/Å. Atoms tagged 0 stayed where the potentials put them, and those tagged 2 moved as one body. The undoped stacks' and crystalline oxides' values were calculated beforehand in the DFT code, with the same PAW files. A threshold shift is the vacuum step of a blank, which is the same stack with a layer of HfO₂, less this stack's.", "check_against_measurements": "This method missed its check: for six elements, differences between mean shifts were 0.32 V off, where 0.25 was allowed and predicting no change gives 0.44. That supports a large change's direction, and not its size. The other quantities are unchecked. No measured shift was compared for Ca.", "limits": "There is no silicon channel, gate metal or fixed charge, and the layer was put at the interface by hand. The potentials have no explicit long-range electrostatics. PET-MAD's energies favour large dipoles more than r²SCAN's do, so it probably exaggerates differences between layers. The slab's free faces can set its gap. The melt's height is fixed by an assumed volume for each oxide, which the added thickness mostly repeats.", "note": "This is one small glass. Its step scatters from glass to glass by 0.6 to 1.2 V, depending on the layer, so only the mean of many is a prediction. A state's shares are as the DFT code divides it among the atoms, and another division would give other shares.", "zero_of_the_shifts": "The blank only adds HfO₂ to HfO₂, which should shift nothing, yet its vacuum step lies 0.26 ± 0.05 V from that of the stack with no layer, for an unknown cause. So the zero of these shifts is unsure by about that much, and those from the blank were mostly more negative than the measured ones.", "threshold_shift_of_all_cells_V": {"mean": -0.554, "standard_error": 0.076, "cells": 128, "mean_from_the_stack_with_no_layer": -0.289}, "r2SCAN": {"vacuum_step_hafnia_less_silica_eV": -0.552, "slab_gap_eV": 3.624, "highest_filled_state_shares": {"O": 0.95, "Si": 0.0, "Hf": 0.05, "Ta": 0.0, "Ca": 0.0}, "lowest_empty_state_shares": {"O": 0.36, "Si": 0.0, "Hf": 0.08, "Ta": 0.55, "Ca": 0.01}, "threshold_shift_V": -1.302, "largest_force_left_eV_per_angstrom": 0.075, "dopants": {"Ca": {"effective_coordination_number": 5.46, "oxygen_bond_angstrom": 2.391, "share_of_its_oxygens_on_Si": 0.24, "share_of_its_oxygens_on_Hf": 0.81}, "Ta": {"effective_coordination_number": 4.81, "oxygen_bond_angstrom": 1.923, "share_of_its_oxygens_on_Si": 0.24, "share_of_its_oxygens_on_Hf": 0.59}}, "Si_O_Si_bridges": 43, "oxygens_on_one_Si": 10, "O_O_bonds": 0}, "structure_from_the_learned_potentials": {"cell_angstrom": [10.5, 10.5, 29.0], "elements": "O O O O O O O O O O Si O O Si O Si O Si Si Si O O Si O Si Si O O O O O O O O O Si Si Si Si O O O O Si Si Si Si O O O O O O Si O Si Si Si O Si Si O O O Si O O O O O O O Hf O O Hf O O O Hf Hf O Hf O Hf Hf Hf Hf O Hf O O Hf O O O Hf Hf Hf O O O O O O O O O O O O Hf Hf O Hf Hf O O O Hf O O Hf O O O O O Hf O O O O O O Hf O O Hf O O O O Hf Ta O Ta Ca O O O Ca Ca O O O Ta O O O O Ta O O O Ca", "tags": "0000001010011001100101110011100000010111111100110101001010111010101111111112112222111122112121221122222111122212112212111111212121221221221122221111111111111111111111", "positions_angstrom": [[5.554, 1.892, 6.143], [6.562, 4.452, 5.635], [10.26, 9.547, 7.581], [0.335, 1.472, 8.7], [4.855, 10.169, 7.508], [3.696, 0.195, 5.167], [1.581, 4.276, 9.849], [0.95, 10.071, 5.254], [1.054, 8.241, 12.116], [6.982, 8.707, 7.609], [5.445, 3.518, 6.438], [0.593, 7.294, 14.955], [4.711, 0.9, 11.393], [2.313, 3.588, 6.071], [0.058, 5.784, 7.846], [3.544, 7.203, 9.58], [0.26, 3.752, 12.048], [0.138, 5.9, 6.232], [1.889, 1.726, 8.303], [5.912, 7.828, 13.367], [4.656, 7.613, 8.413], [2.125, 6.664, 9.008], [2.37, 9.543, 15.006], [6.553, 5.873, 9.915], [2.177, 0.62, 5.627], [10.296, 10.442, 8.909], [5.934, 4.007, 11.511], [2.249, 0.154, 11.729], [7.807, 3.639, 9.624], [8.821, 9.131, 5.55], [3.919, 3.954, 5.98], [5.776, 3.847, 8.028], [0.394, 7.495, 5.882], [2.238, 0.575, 7.236], [6.264, 9.827, 5.367], [5.638, 10.057, 11.374], [7.304, 8.705, 5.995], [3.171, 1.346, 11.126], [0.874, 5.647, 9.251], [9.638, 0.266, 12.435], [8.928, 0.209, 9.793], [5.892, 6.462, 12.487], [2.14, 5.469, 12.13], [1.791, 4.044, 11.454], [7.601, 5.665, 6.078], [6.919, 4.729, 8.831], [8.529, 0.594, 11.341], [5.177, 8.975, 12.483], [7.612, 5.646, 7.7], [4.15, 6.024, 10.537], [9.173, 5.46, 5.631], [0.885, 10.166, 14.67], [2.057, 3.175, 7.619], [10.387, 9.056, 6.038], [0.793, 9.584, 9.852], [5.102, 0.3, 6.024], [5.577, 5.602, 11.178], [5.566, 8.991, 8.374], [8.353, 4.723, 12.001], [1.783, 9.237, 11.065], [7.51, 3.576, 11.222], [7.103, 7.134, 5.541], [3.138, 3.569, 16.932], [1.957, 2.213, 5.205], [9.89, 5.185, 11.862], [1.336, 4.87, 5.721], [5.726, 9.454, 9.886], [10.232, 6.128, 13.108], [2.755, 2.784, 11.795], [10.248, 5.901, 10.429], [2.9, 1.53, 9.543], [7.164, 10.347, 11.748], [3.844, 1.558, 16.517], [8.952, 8.11, 16.348], [10.097, 1.734, 17.983], [1.421, 7.294, 22.3], [2.124, 1.321, 17.733], [6.611, 9.884, 16.184], [8.42, 5.928, 23.776], [10.171, 4.629, 23.405], [4.923, 2.045, 22.304], [4.923, 5.926, 23.773], [0.815, 3.364, 17.277], [8.43, 1.995, 20.257], [0.501, 0.383, 16.599], [6.931, 7.884, 15.909], [6.669, 9.878, 23.402], [6.674, 4.632, 23.403], [8.231, 4.628, 19.753], [6.586, 6.196, 19.677], [6.669, 8.405, 22.011], [7.912, 2.725, 15.058], [1.42, 2.043, 22.305], [1.333, 7.004, 20.087], [1.42, 8.734, 23.826], [8.419, 0.676, 23.78], [10.107, 5.503, 19.772], [9.928, 0.758, 19.687], [10.169, 9.88, 23.404], [3.172, 3.155, 22.019], [10.171, 3.155, 22.017], [8.418, 8.735, 23.823], [4.924, 3.485, 23.83], [6.994, 3.952, 17.606], [8.536, 7.148, 20.117], [8.376, 9.886, 19.458], [4.996, 1.853, 20.169], [4.917, 0.676, 23.775], [10.171, 8.405, 22.013], [3.171, 8.406, 22.013], [0.181, 9.532, 18.42], [8.42, 7.293, 22.298], [3.134, 0.861, 19.558], [2.029, 9.154, 16.599], [4.92, 7.294, 22.299], [3.172, 4.629, 23.406], [1.332, 1.559, 20.212], [1.422, 5.924, 23.774], [7.16, 1.429, 18.093], [6.846, 3.06, 19.444], [1.021, 4.284, 19.165], [3.432, 0.266, 15.097], [9.917, 6.126, 16.14], [3.173, 6.616, 17.684], [8.422, 3.486, 23.83], [4.538, 0.577, 18.021], [10.168, 5.876, 21.818], [6.969, 7.471, 17.997], [8.421, 2.043, 22.305], [9.074, 0.46, 15.79], [1.42, 3.483, 23.833], [3.163, 0.627, 21.819], [0.847, 2.158, 15.641], [3.171, 5.878, 21.819], [10.166, 0.627, 21.82], [1.875, 8.153, 18.454], [4.92, 8.734, 23.826], [6.668, 0.628, 21.819], [8.885, 8.295, 18.436], [5.026, 7.223, 20.205], [1.418, 0.675, 23.778], [6.672, 5.877, 21.816], [6.674, 3.156, 22.016], [3.169, 9.881, 23.404], [3.288, 5.367, 16.234], [1.313, 5.181, 16.334], [6.892, 4.173, 15.846], [6.189, 10.278, 19.631], [5.145, 4.917, 15.776], [7.436, 8.216, 13.86], [3.127, 8.508, 10.468], [9.932, 2.021, 13.864], [9.632, 8.945, 13.782], [8.103, 2.163, 11.682], [5.278, 7.56, 14.84], [10.278, 6.742, 18.075], [7.319, 1.103, 16.287], [2.91, 9.425, 19.446], [5.455, 4.563, 19.559], [2.936, 5.823, 14.48], [2.783, 8.371, 14.001], [1.654, 6.869, 13.444], [7.805, 5.85, 15.556], [5.684, 2.208, 15.887], [9.589, 4.268, 16.802], [3.239, 5.26, 19.715]]}, "structure_after_r2SCAN": {"cell_angstrom": [10.5, 10.5, 29.0], "elements": "O O O O O O O O O O Si O O Si O Si O Si Si Si O O Si O Si Si O O O O O O O O O Si Si Si Si O O O O Si Si Si Si O O O O O O Si O Si Si Si O Si Si O O O Si O O O O O O O Hf O O Hf O O O Hf Hf O Hf O Hf Hf Hf Hf O Hf O O Hf O O O Hf Hf Hf O O O O O O O O O O O O Hf Hf O Hf Hf O O O Hf O O Hf O O O O O Hf O O O O O O Hf O O Hf O O O O Hf Ta O Ta Ca O O O Ca Ca O O O Ta O O O O Ta O O O Ca", "tags": "0000001010011001100101110011100000010111111100110101001010111010101111111112112222111122112121221122222111122212112212111111212121221221221122221111111111111111111111", "positions_angstrom": [[5.554, 1.892, 6.143], [6.562, 4.452, 5.635], [10.26, 9.547, 7.581], [0.335, 1.472, 8.7], [4.855, 10.169, 7.508], [3.696, 0.195, 5.167], [1.555, 4.26, 9.817], [0.95, 10.071, 5.254], [1.076, 8.267, 12.089], [6.982, 8.707, 7.609], [5.445, 3.518, 6.438], [1.011, 7.407, 14.943], [4.735, 0.918, 11.361], [2.313, 3.588, 6.071], [0.058, 5.784, 7.846], [3.56, 7.194, 9.588], [0.322, 3.775, 12.064], [0.138, 5.9, 6.232], [1.889, 1.726, 8.303], [6.074, 7.866, 13.317], [4.656, 7.613, 8.413], [2.143, 6.65, 9.019], [2.692, 9.687, 14.743], [6.57, 5.886, 9.904], [2.177, 0.62, 5.627], [10.296, 10.442, 8.909], [6.03, 4.034, 11.536], [2.267, 0.18, 11.687], [7.856, 3.686, 9.624], [8.821, 9.131, 5.55], [3.919, 3.954, 5.98], [5.776, 3.847, 8.028], [0.394, 7.495, 5.882], [2.238, 0.575, 7.236], [6.264, 9.827, 5.367], [5.699, 10.104, 11.349], [7.304, 8.705, 5.995], [3.204, 1.362, 11.096], [0.87, 5.66, 9.262], [9.717, 0.259, 12.363], [8.928, 0.213, 9.77], [5.961, 6.48, 12.479], [2.173, 5.491, 12.045], [1.827, 4.06, 11.413], [7.601, 5.665, 6.078], [6.919, 4.729, 8.831], [8.586, 0.646, 11.319], [5.314, 8.999, 12.448], [7.612, 5.646, 7.7], [4.192, 6.03, 10.549], [9.173, 5.46, 5.631], [1.194, 10.313, 14.448], [2.057, 3.175, 7.619], [10.387, 9.056, 6.038], [0.817, 9.588, 9.825], [5.102, 0.3, 6.024], [5.627, 5.617, 11.187], [5.566, 8.991, 8.374], [8.439, 4.794, 12.031], [1.808, 9.256, 11.036], [7.615, 3.637, 11.235], [7.103, 7.134, 5.541], [3.524, 3.638, 16.709], [1.957, 2.213, 5.205], [9.99, 5.24, 11.954], [1.336, 4.87, 5.721], [5.777, 9.477, 9.871], [10.394, 6.113, 13.252], [2.79, 2.801, 11.766], [10.308, 5.949, 10.497], [2.925, 1.544, 9.519], [7.192, 10.488, 11.737], [4.224, 1.636, 16.267], [9.287, 8.114, 16.092], [10.516, 1.845, 17.806], [1.87, 7.328, 22.062], [2.536, 1.45, 17.514], [7.004, 9.907, 16.0], [8.87, 5.963, 23.537], [10.62, 4.664, 23.166], [5.373, 2.079, 22.064], [5.373, 5.96, 23.534], [1.309, 3.414, 17.218], [8.867, 2.031, 20.022], [0.893, 0.491, 16.418], [7.243, 7.892, 15.782], [7.118, 9.912, 23.164], [7.123, 4.667, 23.164], [8.611, 4.67, 19.61], [7.046, 6.222, 19.473], [7.119, 8.44, 21.772], [8.373, 2.79, 14.938], [1.869, 2.078, 22.066], [1.795, 7.095, 19.84], [1.869, 8.768, 23.587], [8.868, 0.71, 23.541], [10.548, 5.528, 19.373], [10.357, 0.805, 19.483], [10.618, 9.914, 23.164], [3.621, 3.189, 21.78], [10.62, 3.19, 21.778], [8.867, 8.769, 23.584], [5.374, 3.52, 23.591], [7.387, 3.999, 17.369], [9.028, 7.185, 19.834], [8.784, 9.94, 19.239], [5.446, 1.888, 19.931], [5.367, 0.71, 23.536], [10.62, 8.439, 21.774], [3.62, 8.441, 21.774], [0.581, 9.661, 18.194], [8.87, 7.328, 22.059], [3.567, 0.928, 19.332], [2.419, 9.326, 16.348], [5.369, 7.328, 22.06], [3.621, 4.664, 23.166], [1.766, 1.607, 19.975], [1.871, 5.959, 23.535], [7.572, 1.478, 17.871], [7.282, 3.12, 19.246], [1.644, 4.384, 19.038], [3.761, 0.41, 14.79], [10.265, 6.144, 15.967], [3.459, 6.683, 17.365], [8.871, 3.521, 23.591], [4.945, 0.662, 17.742], [10.618, 5.911, 21.579], [7.376, 7.534, 17.817], [8.87, 2.077, 22.066], [9.454, 0.477, 15.646], [1.87, 3.517, 23.594], [3.613, 0.662, 21.58], [1.153, 2.294, 15.501], [3.62, 5.913, 21.58], [10.616, 0.661, 21.581], [2.238, 8.238, 18.204], [5.37, 8.768, 23.588], [7.117, 0.662, 21.58], [9.303, 8.38, 18.207], [5.468, 7.257, 19.966], [1.867, 0.709, 23.538], [7.122, 5.912, 21.577], [7.123, 3.19, 21.777], [3.619, 9.915, 23.165], [3.587, 5.431, 15.949], [1.615, 5.077, 15.924], [7.171, 4.171, 15.619], [6.606, 10.315, 19.418], [5.452, 4.975, 15.55], [7.64, 8.188, 13.702], [3.151, 8.512, 10.46], [10.314, 1.981, 13.722], [9.844, 8.996, 13.771], [8.251, 2.232, 11.654], [5.507, 7.658, 14.829], [10.828, 6.995, 17.805], [7.698, 1.137, 16.086], [3.315, 9.512, 19.178], [5.89, 4.615, 19.323], [3.344, 5.966, 14.197], [3.034, 8.492, 13.731], [1.889, 6.949, 13.368], [8.208, 5.799, 15.423], [6.081, 2.272, 15.613], [10.126, 4.65, 17.359], [3.722, 5.43, 19.472]]}, "run_times": ["melt and quench of 2 cells with the learned potential PET-MAD, 64 runs (166 atoms): 2,098 to 5,606 s each on 4 vCPUs (AMD EPYC, Intel Xeon).", "r²SCAN relaxation, 128 runs (166 atoms): 123 to 838 s each on 16 vCPUs (AMD EPYC, Intel Xeon).", "HSE06 single point, 4 runs (166 atoms): 647 to 908 s each on 16 vCPUs (AMD EPYC, Intel Xeon)."]}